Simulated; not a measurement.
{"formula": "Y2Zn3Sn", "space_group": "Pmm2", "property": "Bader charges", "method": {"name": "r²SCAN, with Bader's analysis of the density", "program": "our DFT code", "known_error": "In our tests on over 100 crystals, our DFT code's and VASP's mean charges of an element differed by 0.01 e in the median, and by about 0.3 e at most, in perchlorates, where our DFT code's match a calculation with all the electrons."}, "notes": ["Sites are numbered by element in the order of the structure's list, and are given only where an element's atoms differ by 0.05 e or more.", "A Bader charge is not an oxidation state: in a salt it's usually smaller, and in an alloy it also counts how the atoms share the space.", "Our own script averages the atoms' charges, and gives any maximum of the density on a bond between two like atoms of a non-metal or metalloid to those atoms.", "Electrons between the atoms, as in an electride, count as an atom's unless the density has a maximum there.", "The values leave out spin–orbit coupling."], "structure": {"cell": {"a": 3.7, "b": 4.453, "c": 7.774}, "sites": [["Y", "1a", 0, 0, 0], ["Y", "1b", 0, 0.5, 0.477], ["Zn", "1c", 0.5, 0, 0.3167], ["Zn", "1c", 0.5, 0, 0.6343], ["Zn", "1d", 0.5, 0.5, 0.1685], ["Sn", "1d", 0.5, 0.5, 0.8222]], "relaxed_in": "r²SCAN", "starting_structure": "a calculated one from the Alexandria database"}, "values": {"mean_charges_e": {"Y": 1.6, "Zn": -0.7, "Sn": -1.09}, "charges_of_unlike_sites_e": {"Zn1": -0.75, "Zn2": -0.6, "Zn3": -0.76}, "mean_basin_volumes_Å3": {"Y": 16.9, "Zn": 21.3, "Sn": 30.3}}, "ground_state": {"method": "r²SCAN", "program": "our DFT code", "energy_above_hull_meV_per_atom": 43, "magnetic_order": "none"}, "notes_on_the_results": {"notes": ["The remaining notes are on the crystal's structure and ground state.", "Another structure of this formula, one from Alexandria in space group Fmmm, lies 22 meV per atom below the crystal."]}, "run_times": {"this_property": ["Our DFT code, r²SCAN single point with Bader charges (6 atoms, 700 k-points, spin-polarised): 6.5 min on 4 vCPUs (Intel Xeon)."]}}